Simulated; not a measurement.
{"title": "H₂O breaking the last Si–C back bond of (*CH₂)SiF(CH₃)₂, on α-cristobalite SiO₂(101) with 4.9 single silanols per nm²", "sort": "cleavage of the last back bond", "process": "chemical etching, by neutral molecules or atoms in a vacuum, with no ions, light or solvent", "equation": "(*CH₂)SiF(CH₃)₂ + H₂O(g) → *CH₃ + SiF(CH₃)₂(OH)(g)", "notation": "A star marks an atom that is bound to the rest of the solid, a dot a dangling bond, and (g) one molecule or atom in the gas.", "surface": "α-cristobalite SiO₂(101) with 4.9 single silanols per nm². In place of one OH, a further Si atom with CH₃, CH₃ and F was bound to the surface through CH₂.", "molecules": ["H₂O, water"], "series": [{"series": "A molecule breaks one of a surface atom's bonds (the proton's relay: none; the surface: α-cristobalite SiO₂(101) with 4.9 single silanols per nm²; the site: 1; the bond: to *CH₂ (a back bond); the atom's end groups: F(CH₃)₂; the atom's bonds to the solid: 1; the added atom: Si through CH₂)", "what_changes": "the etchant", "here": "H₂O"}, {"series": "A molecule breaks one of a surface atom's bonds (the etchant: H₂O; the proton's relay: none; the surface: α-cristobalite SiO₂(101) with 4.9 single silanols per nm²; the site: 1; the bond: to *CH₂ (a back bond); the atom's bonds to the solid: 1; the added atom: Si through CH₂)", "what_changes": "the atom's end groups", "here": "F(CH₃)₂"}], "method": {"slab": "The slab was cut from the bulk crystal, with two sheets of tetrahedra. Its lowest layers are held at the bulk's places, and their cut bonds are capped with H. Its top was annealed with the learned potential PET-MAD-S 1.6, and r²SCAN+rVV10 then chose among several forms. For this record DFT relaxed all but the 40 held atoms of the slab's 123 (Si₃₃C₃H₂₃O₆₃F), in a periodic cell of 12.86 by 12.86 Å at 99° (1.63 nm²) that is 25 Å high. The cell's sides and the held atoms' places were set beforehand, with our DFT code, another plane-wave PAW code.", "dft": "Plane-wave PAW DFT in VASP 6.6.1, with a cutoff of 500 eV, the Γ point alone, Gaussian smearing of 0.01 eV and a dipole correction. Each gas is one molecule in a box, at the same cutoff. The PAW datasets are VASP's C_GW_new, F_GW_new, H_GW, O_GW_new and Si, whose projectors are applied in real space on slabs. Structures were converged on r²SCAN+rVV10's own forces, to 0.03 eV/Å unless a doubt says otherwise, by our optimiser, in which a learned potential only chooses the next point. Each energy is then a single point from a fresh start, with its total moment held at a whole number. Where a closed shell on a slab had orbitals that polarise easily, or a narrow gap, a start with opposed moments was tried too, and a triplet if that won, if the gap was narrow or, in r²SCAN+rVV10, if one atom had filled and empty levels close together. A molecule with a small gap was tried at other total moments. Other methods began from r²SCAN+rVV10's moments, and on a slab kept an open shell's total. The lowest state is given, and that search can miss a lower one. The values in HSE06-D3(BJ), rev-vdW-DF2 and RPBE are such single points on r²SCAN+rVV10's structures, and not those methods' own minima or saddles. RPBE has no dispersion term, so can put a state that dispersion binds, as it does a large adsorbed molecule, far too high. Short launches in RPBE start each run, seed its spins, and print the charges of r²SCAN+rVV10's orbitals, which they then hold still. Their energies and forces, of which VASP can warn, aren't used. HSE06's exact exchange is on VASP's coarser grid (PRECFOCK = Fast), which by an estimate puts about 1% of such cases off by 0.02 to 0.05 eV, or over 10% of a small value.", "search": "Paths were searched with the potential PET-MAD (PET-MAD-S 1.6, learned from r²SCAN without spin), with D3(BJ) added. From 1 choice of reacting atoms it relaxed 157 poses with the bonds half made, tried to climb from 7 of them to saddles, and drove the bonds from 16 other starts, and found 23 paths, repeats included. 3 of the lowest paths were then tried in DFT. The record gives one that runs downhill from the gas if there is one, and otherwise the lowest, preferring those without side reactions. Each saddle has a negative curvature in DFT, and was followed down on both sides. A lower path, or another reaction altogether, may exist. Any barrier between the gas and the path's start wasn't searched for in DFT. Beside those counts, a second search from 26 new starts, with another learned potential, offered DFT one further path. The lowest product was also sought by a second search, from new starts. Adsorbed forms were then sought again, by 268 relaxations on PET-MAD, this time also keeping those in which a proton passes to a base. DFT relaxed 1 of the new forms, which gave the adsorbed complex. That further search for adsorbed forms also began on O atoms within 5.8 Å of the reacting atom, as it did in only a few like steps. It gave a distant form, in which the gas lies 5.4 Å from the nearest of the surface's reacting atoms.", "clusters": "A value “on a cluster” is the slab's in HSE06-D3(BJ), plus the named method's less HSE06-D3(BJ)'s on C3H13FOSi2, which is cut from each structure around the reacting atoms, with H on its 3 cut bonds. A gas is its own cluster. Those runs are PySCF's, all-electron and scalar-relativistic (X2C), with density fitting and no counterpoise correction. The functionals are in x2c-TZVPPall with added diffuse functions, and the VV10 and rVV10 terms are evaluated on densities that were converged without them. CCSD(T) is on restricted Hartree–Fock orbitals in x2c-TZVPPall, with a frozen core, and without the empty natural orbitals that MP2 and HSE06 hardly fill. MP2 adds those orbitals and the step to x2c-QZVPPall with diffuse functions, without extrapolating. Whatever the cluster leaves out, such as most of a molecule's binding by dispersion, stays the hybrid's. As a test of the cut, the change from r²SCAN+rVV10 to HSE06-D3(BJ) in the reaction energy differs by 0.03 eV between cluster and slab, or 5% of that value. In six steps of deposition, ωB97M-V's values on a cluster lay a mean 0.07 eV (6%) from its values on the whole slab in our DFT code, mostly binding more, and 0.19 eV (25%) for one adsorption.", "zero_point_terms": "They are harmonic, from the vibrations of 17 atoms at and around the reacting bonds, with all the others held. DFT's are from central differences of 0.03 Å, which soften the turning of an X–H, so that a free H₂'s or HF's reads up to about 200i cm⁻¹. "}, "known_errors": ["Where 17 saddles from the same search were set against experiments, mostly for small molecules on silicon and metals, r²SCAN+rVV10's energy from the gas was off by 0.38 eV on average (70% of their mean size), and too low in 16. Against seven measured activation energies of eliminations from silanes, halodisilanes and germanes in the gas, r²SCAN+rVV10 with zero-point terms was off by 0.18 eV on average (8%), and missed our mark on the changes between like reactions (0.28 eV off, or about 100% of their mean size). On those molecules ωB97M-V (7%) and CCSD(T) (5%) met our marks. The highest step of one atom's removal didn't predict the measured activation energies of eight whole etches of Si and SiO₂, and missed our mark. Three of those, all by halogens or their atoms, had a stage for which no path to a stable product was found, and the other five were off by 0.8 eV on average (about 80%). These checks, and any counts of repeated searches, are from calculations in our DFT code, another code. The quickest 26 of 28 steps that were searched afresh in both codes had the same sort of outcome, though in one a search found only a part of the path. Their r²SCAN+rVV10 barriers and other energies differed by a mean 0.018 eV (under 2%), and by at most 0.05 eV but for two reaction energies (0.13 and 0.28 eV), whose searches probably found different products. The other 2 weren't compared.", "In a random 44 steps with a whole barrier, a harder search from another seed moved that by a mean 0.04 eV (3%), and lowered no highest saddle by over 0.05 eV, but in two it found only a barrier 0.3 or 0.5 eV (5 or 48%) higher. Of eight with a partial or stray path, it lowered one by 1.05 eV (75% of those barriers' mean). Of 11 with no barrier, it gave a saddle in one. ", "Energies are electronic ones, extrapolated to no smearing, with no zero-point, thermal or entropy terms and no spin–orbit coupling. They hold for this slab and coverage, and the slab's size wasn't varied for this case.", "A lower adsorbed form may still lie nearby. "], "reacting_bonds": {"mechanism_searched": "The reacting Si atom gains OH, and the C atom from which it parts gains H.", "site_and_mechanism": "directly", "bonds_to_form": ["Si112–O124", "C111–H125"], "bonds_to_break": ["O124–H125", "Si112–C111"]}, "outcome": "One saddle was found on the path.", "values": [{"quantity": "barrier", "definition": "The energy of the saddle less that of the adsorbed complex. The path itself starts 0.31 eV above the latter, and no barrier between those two was calculated.", "eV": {"r²SCAN+rVV10": 2.24, "CCSD(T) on a cluster": null, "HSE06-D3(BJ)": 2.41, "rev-vdW-DF2": 2.18, "RPBE": 2.32, "ωB97M-V on a cluster": null}, "agreement": "The slab's 3 methods with dispersion span 0.23 eV, or 10% of r²SCAN+rVV10's value.", "zero_point_term_to_add_eV": {"r²SCAN+rVV10": -0.12}}, {"quantity": "saddle's energy from the gas", "definition": "The energy of the saddle less that of the reactants apart. It's negative where the saddle lies below the gas's level.", "eV": {"r²SCAN+rVV10": 1.52, "CCSD(T) on a cluster": 1.86, "HSE06-D3(BJ)": 1.69, "rev-vdW-DF2": 1.51, "RPBE": 1.97, "ωB97M-V on a cluster": 1.75}, "agreement": "The slab's 3 methods with dispersion agree on the sign, and span 0.18 eV, or 12% of r²SCAN+rVV10's value. RPBE, without dispersion, has the same sign as r²SCAN+rVV10.", "zero_point_term_to_add_eV": {"r²SCAN+rVV10": -0.02}}, {"quantity": "reverse barrier", "definition": "The energy of the saddle less that of the path's end.", "eV": {"r²SCAN+rVV10": 2.8, "CCSD(T) on a cluster": 3.07, "HSE06-D3(BJ)": 2.85, "rev-vdW-DF2": 2.7, "RPBE": 2.96, "ωB97M-V on a cluster": 2.95}, "agreement": "The slab's 3 methods with dispersion span 0.15 eV, or 5% of r²SCAN+rVV10's value.", "zero_point_term_to_add_eV": {"r²SCAN+rVV10": -0.1}}, {"quantity": "adsorption energy", "definition": "The energy of the adsorbed complex less that of the reactants apart. It's negative where the gas binds, before it reacts. Only places near the reacting sites were searched.", "eV": {"r²SCAN+rVV10": -0.72, "CCSD(T) on a cluster": null, "HSE06-D3(BJ)": -0.71, "rev-vdW-DF2": -0.67, "RPBE": -0.36, "ωB97M-V on a cluster": null}, "agreement": "The slab's 3 methods with dispersion agree on the sign, and span 0.05 eV, or 7% of r²SCAN+rVV10's value. RPBE, without dispersion, has the same sign as r²SCAN+rVV10.", "zero_point_term_to_add_eV": {"r²SCAN+rVV10": 0.1}}, {"quantity": "reaction energy", "definition": "The energy of the products apart less that of the reactants apart. It's negative where the step releases energy. The surface after was relaxed from this path's end, and may not be in its lowest form.", "eV": {"r²SCAN+rVV10": -0.6, "CCSD(T) on a cluster": -0.55, "HSE06-D3(BJ)": -0.47, "rev-vdW-DF2": -0.57, "RPBE": -1.02, "ωB97M-V on a cluster": -0.54}, "agreement": "The slab's 3 methods with dispersion agree on the sign, and span 0.13 eV, or 22% of r²SCAN+rVV10's value. RPBE, without dispersion, has the same sign as r²SCAN+rVV10.", "zero_point_term_to_add_eV": {"r²SCAN+rVV10": 0.04}}, {"quantity": "reaction energy to the lowest product found", "definition": "The same equation's energy, to the lowest product of a separate search over sites and conformers, which a learned potential proposed and DFT relaxed. No path to that product was calculated. This case's series take this value. Its route or site: directly. In it C111 is bonded to H122, H125, H123 and Si81; H125 is bonded to C111.", "eV": {"r²SCAN+rVV10": -0.67, "HSE06-D3(BJ)": -0.53, "rev-vdW-DF2": -0.63, "RPBE": -1.06}, "agreement": "The slab's 3 methods with dispersion agree on the sign, and span 0.14 eV, or 21% of r²SCAN+rVV10's value. RPBE, without dispersion, has the same sign as r²SCAN+rVV10."}, {"quantity": "reaction energy before anything leaves", "definition": "The energy of the path's end less that of the reactants apart.", "eV": {"r²SCAN+rVV10": -1.28, "CCSD(T) on a cluster": -1.21, "HSE06-D3(BJ)": -1.15, "rev-vdW-DF2": -1.19, "RPBE": -0.99, "ωB97M-V on a cluster": -1.2}, "agreement": "The slab's 3 methods with dispersion agree on the sign, and span 0.13 eV, or 10% of r²SCAN+rVV10's value. RPBE, without dispersion, has the same sign as r²SCAN+rVV10.", "zero_point_term_to_add_eV": {"r²SCAN+rVV10": 0.08}}, {"quantity": "desorption energy of what leaves", "definition": "The energy of the products apart less that of the path's end. It includes the surface's relaxation afterwards, and no barrier to it was searched for.", "eV": {"r²SCAN+rVV10": 0.67, "CCSD(T) on a cluster": 0.65, "HSE06-D3(BJ)": 0.68, "rev-vdW-DF2": 0.62, "RPBE": -0.04, "ωB97M-V on a cluster": 0.67}, "agreement": "The slab's 3 methods with dispersion agree on the sign, and span 0.06 eV, or 9% of r²SCAN+rVV10's value. RPBE, without dispersion, has the opposite sign to r²SCAN+rVV10.", "zero_point_term_to_add_eV": {"r²SCAN+rVV10": -0.04}}], "rate_constants": {"about": "log₁₀ of rates in s⁻¹ over one saddle at one site, by harmonic transition-state theory. Each takes its method's energies, and r²SCAN+rVV10's quantum vibrations of the atoms that the zero-point terms cover, with those under 50 cm⁻¹ raised to that. The spread is that of the methods with dispersion. It isn't the whole error, since tunnelling, other paths, anharmonic motion and the other atoms' entropy are left out. None is given where a barrier is too low for the theory, or from a molecule that the method binds by under 3kT. They haven't been checked against measurements, and aren't rates of growth or etching.", "tables": [{"of": "From the gas over the saddle. It's for a free site and an ideal gas at 1 Torr, and holds while adsorbed molecules mostly desorb again. None is given where they would mostly fill the site.", "rates": [{"celsius": 25, "log10_per_second": {"r²SCAN+rVV10": null, "CCSD(T) on a cluster": null, "HSE06-D3(BJ)": null, "rev-vdW-DF2": -22.5, "RPBE": -30.2, "ωB97M-V on a cluster": null}}, {"celsius": 250, "log10_per_second": {"r²SCAN+rVV10": -11.9, "CCSD(T) on a cluster": -15.2, "HSE06-D3(BJ)": -13.6, "rev-vdW-DF2": -11.8, "RPBE": -16.2, "ωB97M-V on a cluster": -14.1}, "spread_in_decades": 3.4}, {"celsius": 600, "log10_per_second": {"r²SCAN+rVV10": -6.1, "CCSD(T) on a cluster": -8.0, "HSE06-D3(BJ)": -7.1, "rev-vdW-DF2": -6.0, "RPBE": -8.6, "ωB97M-V on a cluster": -7.4}, "spread_in_decades": 2.0}]}, {"of": "From the adsorbed complex over the saddle. The molecule can desorb instead, so this doesn't rank gases by how readily they react.", "rates": [{"celsius": 25, "log10_per_second": {"r²SCAN+rVV10": -23.4, "HSE06-D3(BJ)": -26.1, "rev-vdW-DF2": -22.3, "RPBE": -24.7}, "spread_in_decades": 3.8}, {"celsius": 250, "log10_per_second": {"r²SCAN+rVV10": -7.9, "HSE06-D3(BJ)": -9.5, "rev-vdW-DF2": -7.3, "RPBE": -8.7}, "spread_in_decades": 2.2}, {"celsius": 600, "log10_per_second": {"r²SCAN+rVV10": 0.3, "HSE06-D3(BJ)": -0.6, "rev-vdW-DF2": 0.7, "RPBE": -0.2}, "spread_in_decades": 1.3}]}, {"of": "Backwards from the path's end over the saddle. The molecule can desorb instead, so this doesn't rank gases by how readily they react.", "rates": [{"celsius": 25, "log10_per_second": {"r²SCAN+rVV10": -33.8, "CCSD(T) on a cluster": -38.4, "HSE06-D3(BJ)": -34.7, "rev-vdW-DF2": -32.2, "RPBE": null, "ωB97M-V on a cluster": -36.4}, "spread_in_decades": 6.2}, {"celsius": 250, "log10_per_second": {"r²SCAN+rVV10": -14.3, "CCSD(T) on a cluster": -16.9, "HSE06-D3(BJ)": -14.8, "rev-vdW-DF2": -13.4, "RPBE": null, "ωB97M-V on a cluster": -15.8}, "spread_in_decades": 3.5}, {"celsius": 600, "log10_per_second": {"r²SCAN+rVV10": -3.9, "CCSD(T) on a cluster": -5.5, "HSE06-D3(BJ)": -4.2, "rev-vdW-DF2": -3.4, "RPBE": null, "ωB97M-V on a cluster": -4.8}, "spread_in_decades": 2.1}]}]}, "notes": ["CCSD(T) on a cluster gave no energy for the adsorbed complex. That calculation wasn't run.", "ωB97M-V on a cluster gave no energy for the adsorbed complex. That calculation wasn't run."], "states": {"about": "All of these are r²SCAN+rVV10's, unless a key names another method. An atom's number is its place in the cell, and a bonded neighbour is any atom within about 1.3 times the sum of the covalent radii, which at a saddle can be a mere contact. Energies count from the surface before the step, with any arriving gas far away. An imaginary wavenumber is from DFT's curvature along a direction that the optimiser's model gave, so its size is roughly a lower limit. Stiff vibrations are the harmonic ones above 1300 cm⁻¹, of the atoms around the reacting bonds alone. A slab's gap and edges are those of the whole thin slab at its k-points, surface states and underside included, so they aren't the material's own. Where a molecule has no bound empty level, its LUMO is a state of its box. The dipole is the whole cell's, and is positive where its positive end is on top. Bader's charges are from VASP's smooth valence density, in basins that critic2 found, and in tests lay up to 0.23 e from those of our DFT code (about 6% of Si's, and 10% of H's). ", "in_order": [{"state": "the surface before the step", "is": "a minimum", "lengths_Å": {"Si112–C111": 1.86}, "bonded_neighbours_Å": {"C111": "H123 1.10, H122 1.10, Si81 1.84, Si112 1.86", "Si112": "F121 1.65, C113 1.85, C117 1.85, C111 1.86"}, "bader_charges_e": {"C111": -1.48, "Si112": 2.9}, "gap_eV": {"r²SCAN+rVV10": 6.52, "HSE06-D3(BJ)": 7.31}, "band_edges_from_the_vacuum_eV": {"r²SCAN+rVV10": {"highest_filled": -7.63, "lowest_empty": -1.11}, "HSE06-D3(BJ)": {"highest_filled": -8.31, "lowest_empty": -1.0}}, "dipole_e_Å": 0.33, "angles_deg": {"Si112–C111–Si81": 113}}, {"state": "the arriving gas", "is": "a molecule of H₂O", "lengths_Å": {"O124–H125": 0.96}, "stiff_vibrations_per_cm": [1629, 3778, 3882], "bonded_neighbours_Å": {"O124": "H125 0.96, H126 0.96", "H125": "O124 0.96"}, "bader_charges_e": {"O124": -1.25, "H125": 0.62}, "homo_lumo_gap_eV": {"r²SCAN+rVV10": 7.19, "HSE06-D3(BJ)": 7.95}}, {"state": "the adsorbed complex", "is": "a minimum off the path, the lowest that was found with the gas whole, which may lie at another site", "energy_eV": -0.72, "lengths_Å": {"O124–H125": 0.99, "H125–O105": 1.73, "O124–H104": 1.77}, "bonded_neighbours_Å": {"H104": "O100 0.97", "O105": "H108 0.97, Si82 1.64", "O124": "H126 0.96, H125 0.99", "H125": "O124 0.99"}, "bader_charges_e": {"H104": 0.69, "O105": -1.48, "O124": -1.32, "H125": 0.68, "sum over the atoms from the gas": 0.02}, "gap_eV": {"r²SCAN+rVV10": 6.51, "HSE06-D3(BJ)": 7.23}, "dipole_e_Å": 0.66}, {"state": "the path's start", "is": "a minimum", "energy_eV": -0.41, "lengths_Å": {"Si112–O124": 3.76, "C111–H125": 4.41, "O124–H125": 0.97, "Si112–C111": 1.86}}, {"state": "the saddle", "is": "a saddle", "energy_eV": 1.52, "lengths_Å": {"Si112–O124": 1.85, "C111–H125": 1.31, "O124–H125": 1.31, "Si112–C111": 2.22}, "angles_deg": {"H125–O124–Si112": 67, "C111–Si112–O124": 78, "O124–H125–C111": 160, "Si112–C111–H125": 54}, "imaginary_wavenumber_per_cm": 1028, "bonded_neighbours_Å": {"C111": "H122 1.09, H123 1.11, H125 1.31, Si81 1.84, Si112 2.22", "Si112": "F121 1.72, H125 1.80, C113 1.85, C117 1.86, C111 2.22, O124 1.85", "O124": "H126 0.97, Si112 1.85", "H125": "C111 1.31, Si112 1.80"}, "bader_charges_e": {"C111": -1.24, "Si112": 2.94, "O124": -1.36, "H125": 0.4}, "gap_eV": {"r²SCAN+rVV10": 5.93, "HSE06-D3(BJ)": 6.77}, "dipole_e_Å": 0.14}, {"state": "the path's end", "is": "a minimum", "energy_eV": -1.28, "lengths_Å": {"Si112–O124": 1.62, "C111–H125": 1.09, "O124–H125": 2.87, "Si112–C111": 4.37}, "bonded_neighbours_Å": {"C111": "H122 1.09, H125 1.09, H123 1.09, Si81 1.83", "Si112": "O124 1.62, F121 1.64, C113 1.84, C117 1.85", "O124": "H126 0.96, Si112 1.62", "H125": "C111 1.09"}, "bader_charges_e": {"C111": -0.73, "Si112": 3.02, "O124": -1.49, "H125": 0.02}, "gap_eV": {"r²SCAN+rVV10": 6.1, "HSE06-D3(BJ)": 6.98}, "dipole_e_Å": 0.13}, {"state": "the surface after the step", "is": "a minimum", "lengths_Å": {"C111–H125": 1.09}, "stiff_vibrations_per_cm": [1432, 1440, 3028, 3110, 3118], "bonded_neighbours_Å": {"C111": "H122 1.09, H123 1.09, H125 1.09, Si81 1.83", "H125": "C111 1.09"}, "bader_charges_e": {"C111": -0.75, "H125": 0.0}, "gap_eV": {"r²SCAN+rVV10": 6.58, "HSE06-D3(BJ)": 7.49}, "band_edges_from_the_vacuum_eV": {"r²SCAN+rVV10": {"highest_filled": -7.97, "lowest_empty": -1.39}, "HSE06-D3(BJ)": {"highest_filled": -8.81, "lowest_empty": -1.32}}, "dipole_e_Å": 0.15}, {"state": "the leaving gas", "is": "a molecule of SiC₂H₇OF", "lengths_Å": {"Si112–O124": 1.64}, "bonded_neighbours_Å": {"Si112": "F121 1.61, O124 1.64, C113 1.84, C117 1.85", "O124": "H126 0.96, Si112 1.64"}, "bader_charges_e": {"Si112": 3.03, "O124": -1.45}, "homo_lumo_gap_eV": {"r²SCAN+rVV10": 7.14, "HSE06-D3(BJ)": 7.54}}]}, "structures": {"about": "Positions in Å of the reacting groups and the atoms that hold them, with the vacuum along +z. The minima and saddles are r²SCAN+rVV10's. The slab is periodic in its plane, so two bonded atoms may be printed a cell apart.", "the path's start": "Si81 5.10 12.30 12.81; C111 4.96 11.65 14.52; Si112 4.28 12.88 15.74; C113 4.42 12.28 17.48; H114 5.48 12.25 17.77; H115 3.90 12.95 18.17; H116 4.01 11.28 17.59; C117 4.87 14.61 15.50; H118 4.66 14.99 14.49; H119 4.38 15.28 16.22; H120 5.95 14.67 15.66; F121 2.66 12.91 15.39; H122 4.33 10.75 14.53; H123 5.96 11.33 14.85; O124 8.01 13.23 15.37; H125 8.91 13.51 15.16; H126 7.58 13.17 14.50", "the saddle": "Si81 5.08 12.33 12.79; C111 4.96 11.60 14.48; Si112 4.35 13.20 15.90; C113 3.81 12.56 17.56; H114 4.34 13.10 18.35; H115 2.74 12.65 17.70; H116 4.09 11.51 17.66; C117 4.47 14.99 15.43; H118 4.81 15.09 14.39; H119 3.50 15.49 15.49; H120 5.18 15.51 16.07; F121 2.83 12.96 15.12; H122 4.10 10.94 14.67; H123 5.82 10.90 14.51; O124 6.14 12.98 16.31; H125 5.71 12.13 15.41; H126 6.72 13.60 15.84", "the path's end": "Si81 5.04 12.31 12.83; C111 4.90 11.55 14.49; Si112 4.65 15.57 16.19; C113 4.94 15.28 17.98; H114 5.88 15.75 18.30; H115 4.13 15.69 18.60; H116 5.02 14.21 18.20; C117 4.30 17.34 15.79; H118 4.06 17.49 14.73; H119 3.46 17.71 16.38; H120 5.18 17.95 16.01; F121 3.29 14.74 15.79; H122 4.12 10.79 14.50; H123 5.84 11.09 14.79; O124 5.88 14.89 15.39; H125 4.64 12.31 15.23; H126 5.86 14.65 14.45"}, "run_times": ["relaxations with the learned potential PET-MAD and D3(BJ) (123 atoms): 266 s on 8 vCPUs (AMD EPYC).", "search for the step's paths with the learned potential PET-MAD and D3(BJ) (126 atoms): 2,916 s on 16 vCPUs (AMD EPYC).", "starts for a second search with the learned potential PET-MAD and D3(BJ) (126 atoms): 377 s on 8 vCPUs (AMD EPYC).", "searches for saddles and their ends with a learned potential, and not DFT (126 atoms): 80 s on one shared H100.", "single points on a second search's paths with the learned potential PET-MAD and D3(BJ) (126 atoms): 105 s on 4 vCPUs (Intel Xeon).", "search for the lowest product with the learned potential PET-MAD and D3(BJ) (126 atoms): 590 s on 16 vCPUs (AMD EPYC).", "first guesses at the step's saddles with the learned potential PET-MAD and D3(BJ) (126 atoms): 446 s on 16 vCPUs (AMD EPYC).", "relaxations with a learned potential, and not DFT (114 atoms): 53 s on one shared H100.", "checks of the proposed structures with the learned potential PET-MAD and D3(BJ) (126 atoms): 92 s on 8 vCPUs (AMD EPYC).", "search for adsorbed complexes with the learned potential PET-MAD and D3(BJ), 2 runs (126 atoms): 935 to 1,218 s each on 16 vCPUs (AMD EPYC).", "single points of a molecule or a capped cluster in HSE06-D3(BJ), ωB97M-V, r²SCAN+rVV10, in a triple-zeta basis, in PySCF, 6 runs (3 to 20 atoms): 12 to 88 s each on 8 vCPUs (AMD EPYC, Intel Xeon).", "CCSD(T) of a molecule or a capped cluster in a triple-zeta basis, with MP2 in a quadruple-zeta one, in PySCF, 4 runs (3 to 17 atoms): 6 to 164 s each on 8 vCPUs (AMD EPYC, Intel Xeon).", "CCSD(T) of a molecule or a capped cluster in a triple-zeta basis, with MP2 in a quadruple-zeta one, in PySCF, 2 runs (20 atoms): 301 to 548 s each on 16 vCPUs (AMD EPYC)."]}